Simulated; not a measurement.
{"formula": "LaMgMnSnO6", "space_group": "Pc", "property": "electronic permittivity and Born charges", "method": {"name": "HSE06 perturbation theory, with the ions held, on the structure from r²SCAN+U (U = 1.7 eV on Mn), in its magnetic order", "program": "dft", "known_error": "In our tests of HSE06 on 15 magnetic insulators, beside four in which it gave no value or didn't finish, the electronic permittivity was typically 6% from the measured one, and no crystal's mean error was much over 10%, except in two compounds of Eu, whose values were 20 and 51% too high."}, "notes": ["The indices and the reflectance, at normal incidence, hold well below the gap and above the vibrations, and the polarisability is by Clausius and Mossotti's relation. A single permittivity is a mean over directions, and the single index and the reflectance follow from the mean electronic permittivity. The principal indices are listed lowest first, and the birefringence is their spread.", "Tensors have x along a and y in the plane of a and b, and a Born tensor is that of the atom at its site's listed position, with a row for each direction of the field. An element's sites are numbered in the structure's order.", "The structure's stability wasn't tested in HSE06.", "The values leave out spin–orbit coupling.", "The remaining notes are on the crystal's structure and ground state.", "In our tests on oxides, the gap in r²SCAN with a U missed measured ones by 0.5 eV on average, and was about as often too wide as too narrow.", "r²SCAN+U can choose the wrong magnetic order, or give one to a crystal that really has none."], "structure": {"cell": {"a": 5.31, "b": 5.493, "c": 9.609, "beta": 121.31}, "sites": [["Mg", "2a", 0, 0.1896, 0], ["La", "2a", 0.4451, 0.289, 0.4916], ["Mn", "2a", 0.2043, 0.2499, 0.7429], ["Sn", "2a", 0.7152, 0.2496, 0.2429], ["O", "2a", 0.0621, 0.0136, 0.308], ["O", "2a", 0.3404, 0.458, 0.1854], ["O", "2a", 0.4063, 0.0249, 0.6757], ["O", "2a", 0.6342, 0.2848, 1.0127], ["O", "2a", 0.8585, 0.1894, 0.4822], ["O", "2a", 0.9869, 0.4414, 0.8184]], "relaxed_in": "r²SCAN+U (U = 1.7 eV on Mn)", "starting_structure": "a guess, made by putting other elements into a known structure and scaling its cell"}, "values": {"electronic_permittivity": 4.35, "refractive_index": 2.09, "principal_refractive_indices": [2.009, 2.12, 2.126], "birefringence": 0.117, "reflectance_below_the_gap": 0.124, "electronic_polarisability_Å3_per_formula_unit": 15.1, "electronic_permittivity_tensor": [[4.45, 0, -0.17], [0, 4.49, 0], [-0.17, 0, 4.1]], "born_charges_e": [{"site": "Mg", "mean": 2.25, "tensor": [[2.23, 0.06, -0.11], [0.05, 2.31, -0.01], [-0.07, 0.07, 2.2]]}, {"site": "La", "mean": 4.14, "tensor": [[4.45, 0.13, -0.19], [0.29, 4.13, -0.04], [-0.11, 0.07, 3.85]]}, {"site": "Mn", "mean": 3.38, "tensor": [[3.44, 0.24, -0.66], [-0.02, 3.76, 0.03], [-0.25, 0.08, 2.94]]}, {"site": "Sn", "mean": 4.41, "tensor": [[4.61, 0.22, 0.53], [-0.21, 4.63, -0.09], [-0.2, -0.1, 3.98]]}, {"site": "O1", "mean": -2.43, "tensor": [[-2.38, 0.8, -0.09], [0.76, -2.96, -0.46], [-0.12, -0.48, -1.95]]}, {"site": "O2", "mean": -2.38, "tensor": [[-2.42, 0.71, 0.34], [0.77, -2.72, 0.05], [0.32, 0.05, -1.99]]}, {"site": "O3", "mean": -2.44, "tensor": [[-2.59, 0.64, 0.32], [0.71, -2.73, 0.21], [0.32, 0.31, -2.01]]}, {"site": "O4", "mean": -2.22, "tensor": [[-1.93, 0.17, -0.07], [0.28, -2.29, 0.06], [0.06, 0.11, -2.45]]}, {"site": "O5", "mean": -2.42, "tensor": [[-2.9, 0.24, 0.09], [0.31, -1.71, -0.03], [0.16, 0.04, -2.64]]}, {"site": "O6", "mean": -2.28, "tensor": [[-2.5, 0.67, -0.17], [0.66, -2.42, -0.22], [-0.12, -0.18, -1.93]]}]}, "ground_state": {"method": "r²SCAN+U", "program": "dft", "energy_above_hull_meV_per_atom": 127, "magnetic_order": "antiferromagnetic"}, "run_times": {"this_property": ["HSE06 single point (20 atoms, 24 k-points, spin-polarised): 6.3 min on 16 vCPUs (Intel Xeon).", "HSE06 DFPT permittivity and Born charges with their ground state (20 atoms, 24 k-points, further k-points of its own for the field's response, spin-polarised): 3.4 min on 32 vCPUs (AMD EPYC).", "Together these used 3.5 vCPU-hours."]}}